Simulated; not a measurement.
{"property": "binding energies and charge levels of a defect pair", "host": "silicon", "formula": "Si", "space_group": "Fd-3m", "defect": "As on a site of Si next to an interstitial Si", "symbol": "As_Si–Si_i", "method": "The defects' values and the gaps are calculated by DFT, and not measured. The main ones are the hybrid HSE06's, with r²SCAN's beside them where those were obtained. The program is the DFT code, a plane-wave PAW code, at 420 eV, with one mean-value k-point in each supercell. In every functional the cell is held at r²SCAN's lattice, and the host's sites and the distances between them are r²SCAN's. At each charge r²SCAN relaxed many starts in the small cell (sites, bonds made or broken, spins and random moves), and the best of those in the main cell. HSE06 then relaxed the best few at the charges that might be stable, with further starts where a carrier might settle on one atom. In the main cell the lowest states' energies add r²SCAN's change from that k-point to a 2×2×2 mesh. Charged cells have Kumagai and Oba's correction (Phys. Rev. B 89, 195205), by our own code, with the static permittivity. Band edges are the perfect crystal's in the same functional, a hybrid's from a coarse mesh plus r²SCAN's change to a fine one, and they aren't shifted to the measured gap. As a check of the size, r²SCAN's lowest structures were relaxed again in the large cell. There is no spin–orbit coupling, dispersion term or vibrational energy. Each run's spin is collinear and fixed. Open shells with no net spin were tried only on dangling bonds in a covalent crystal, or where some moments had turned over by themselves. Holes on separate anions were mostly tried only with parallel spins, so their net spin is undecided.", "known_error": "Against 60 measured levels of pairs, most of them in Si and none a deep one in an oxide, this method's HSE06 missed by 0.09 eV on average and by at most 0.42, so close levels or spins may be in the wrong order, and 14 of the 60 came out metastable or at or beyond a band's edge. Against 18 measured binding energies HSE06 missed by 0.21 eV on average and by at most 0.74, nearly always binding too strongly. Other functionals' values weren't checked against measurements. Levels in wide-gap oxides and nitrides are probably less sure, since they move with the share of exact exchange. The large cell moved about 95% of r²SCAN's levels and bindings by 0.09 eV or less, though it tends to move a layered host's further. Searching 61 defects again, with three times the random moves, found a lower state in HSE06 for 5 of them, by 0.2 to 0.5 eV, and at 7 of 183 stable charges.", "definitions": "The two parts are nearest neighbours of their kinds of site, and an interstitial lies beside its partner or on an atom beside it. A binding energy is the separate parts' energy less the pair's, so it's positive where they attract. At a fixed charge the parts share it in the cheapest way that their counted states allow, which may leave a hole (h⁺) or an electron (e⁻) to the crystal. At a given Fermi level each has its own stable charge, and electrons come and go at that level. A neutral defect is the lowest of its neutral state and its charged ones with their carriers given to the crystal, at the band's edge or self-trapped. Each charge has the lowest sites, shape and spin that were found for it, so a level may join states on unlike sites. Levels are thermodynamic. Stable charges, structures and unlabelled values are HSE06's. A level at or just beyond an edge is of a localised state, and may lie inside the real gap, above all where HSE06's is too narrow. Another functional's values are for the same charges, from its own valence band, and may lie outside its own gap. They're left out where no such state was obtained in it, or its lowest isn't counted. A state isn't counted if a carrier has over 30% of its weight spread on the far half of the atoms, so shallow, hydrogen-like levels are missing, and such a donor or acceptor shows as charged across the gap. Nor is one in which the host breaks down at an extreme charge, by joining its anions with more holes than the parts bring or by further atoms leaving their sites, though most that have a milder charge's shape do count, as do most pairs with v_O at +2. Such states weren't searched in full. A state's energy is its cell's less the perfect cell's, with its electrons exchanged at the valence band's top and no reservoir for its atoms. Its nearest atoms are in Å from its middle. An atom's moment is the spin in its share of the cell, which can be a neighbour's dangling bond's. A small v is a vacancy.", "notes_with_values_in_HSE06_unless_they_name_another_method": ["Some of these results are doubtful; see the notes after them."], "band_gap_eV": {"HSE06": 1.14, "r2SCAN": 0.77}, "binding_energies": {"at_fixed_charge": [{"reaction": "As_Si(+1) + Si_i(+2) → As_Si–Si_i(+3)", "binding_eV": {"HSE06": -0.74, "r2SCAN": -0.73, "r2SCAN_in_the_large_cell": -0.72}}, {"reaction": "As_Si(+1) + Si_i(0) → As_Si–Si_i(+1)", "binding_eV": {"HSE06": 0.26, "r2SCAN": 0.21, "r2SCAN_in_the_large_cell": 0.21}}, {"reaction": "As_Si(+1) + Si_i(-1) → As_Si–Si_i(0)", "binding_eV": {"HSE06": 0.97, "r2SCAN": 0.9, "r2SCAN_in_the_large_cell": 0.89}}, {"reaction": "As_Si(+1) + Si_i(-1) + e⁻ → As_Si–Si_i(-1)", "binding_eV": {"HSE06": 1.32}}], "by_fermi_level_in_HSE06": [{"fermi_level": "the valence band's top", "reaction": "As_Si(+1) + Si_i(+2) → As_Si–Si_i(+3)", "binding_eV": {"HSE06": -0.74}}, {"fermi_level": "mid-gap", "reaction": "As_Si(+1) + Si_i(+2) + 3 e⁻ → As_Si–Si_i(0)", "binding_eV": {"HSE06": 0.28}}, {"fermi_level": "the conduction band's bottom", "reaction": "As_Si(+1) + Si_i(-1) + e⁻ → As_Si–Si_i(-1)", "binding_eV": {"HSE06": 1.32}}], "between_neutral_defects_in_HSE06": {"binding_eV": {"HSE06": 1.02}, "with_their_carriers_in_the_crystal": ["As_Si(+1)"]}}, "stable_charges_in_HSE06": [3, 1, 0, -1], "charge_transition_levels": [{"transition": "(+3/+1)", "above_valence_band_eV": {"HSE06": 0.15, "r2SCAN": -0.03, "r2SCAN_in_the_large_cell": -0.03}, "below_conduction_band_in_HSE06_eV": 0.99}, {"transition": "(+1/0)", "above_valence_band_eV": {"HSE06": 0.39, "r2SCAN": 0.15, "r2SCAN_in_the_large_cell": 0.12}, "below_conduction_band_in_HSE06_eV": 0.75}, {"transition": "(0/-1)", "above_valence_band_eV": {"HSE06": 0.8, "r2SCAN": 0.52, "r2SCAN_in_the_large_cell": 0.51}, "below_conduction_band_in_HSE06_eV": 0.35}], "levels_of_metastable_charges_between": [{"transition": "(+3/+2)", "above_valence_band_eV": {"HSE06": 0.26, "r2SCAN": -0.01}, "below_conduction_band_in_HSE06_eV": 0.88}, {"transition": "(+2/+1)", "above_valence_band_eV": {"HSE06": 0.04, "r2SCAN": -0.06}, "below_conduction_band_in_HSE06_eV": 1.1}], "parts_alone": {"As_Si": {"stable_charges_in_HSE06": [1], "charge_transition_levels": []}, "Si_i": {"stable_charges_in_HSE06": [2, 0, -1], "charge_transition_levels": [{"transition": "(+2/0)", "above_valence_band_eV": {"HSE06": 0.66, "r2SCAN": 0.44, "r2SCAN_in_the_large_cell": 0.44}, "below_conduction_band_in_HSE06_eV": 0.49}, {"transition": "(0/-1)", "above_valence_band_eV": {"HSE06": 1.1, "r2SCAN": 0.83, "r2SCAN_in_the_large_cell": 0.8}, "below_conduction_band_in_HSE06_eV": 0.04}], "levels_of_metastable_charges_between": [{"transition": "(+2/+1)", "above_valence_band_eV": {"HSE06": 0.69, "r2SCAN": 0.42, "r2SCAN_in_the_large_cell": 0.42}, "below_conduction_band_in_HSE06_eV": 0.45}, {"transition": "(+1/0)", "above_valence_band_eV": {"HSE06": 0.62, "r2SCAN": 0.46, "r2SCAN_in_the_large_cell": 0.45}, "below_conduction_band_in_HSE06_eV": 0.53}]}}, "states": [{"method": "HSE06, with r²SCAN's change to the finer mesh in its energy", "charge": 3, "stable_for_fermi_levels_eV": [0.0, 0.15], "net_spin_μB": 0, "structure": "One As lies on a 4-fold site of Si, with 5 Si at 2.42 to 2.99 Å. One Si lies between the sites, with 9 Si at 2.41 to 2.80 Å and 1 As at 2.99 Å. Those two atoms are 2.99 Å apart.", "energy_eV": {"HSE06": -4854.139}, "of_which_Kumagai_Oba_correction_eV": 1.122, "nearest_atoms": ["As -1.49 0.00 0.00", "Si 1.49 0.00 0.00", "Si 2.75 -1.46 1.46", "Si 2.75 1.46 -1.46", "Si -2.85 1.42 -1.42", "Si -2.86 -1.41 1.42", "Si -0.06 1.43 1.42", "Si -0.06 -1.42 -1.43", "Si 4.11 0.00 0.00", "Si 1.31 -2.79 0.01", "Si 1.31 -0.01 2.79", "Si 1.31 0.02 -2.79", "Si 1.31 2.79 -0.02"], "next_state_found": {"method": "HSE06, with r²SCAN's change to the finer mesh in its energy", "higher_by_eV": {"HSE06": 0.2}, "net_spin_μB": 0, "structure": "One Si lies between the sites, with 9 Si at 2.41 to 2.95 Å and 1 As at 2.70 Å. One As lies on a 4-fold site of Si, with 5 Si at 2.44 to 2.70 Å. Those two atoms are 2.70 Å apart."}}, {"method": "HSE06, with r²SCAN's change to the finer mesh in its energy", "charge": 2, "stable_for_fermi_levels_eV": null, "net_spin_μB": 1, "structure": "One Si lies between the sites, with 9 Si at 2.40 to 3.09 Å. One As lies on a 4-fold site of Si, with 4 Si at 2.41 to 2.44 Å. Those two atoms are 3.19 Å apart. Its largest moments, in μB, are 0.27 on Si.", "energy_eV": {"HSE06": -4853.874}, "of_which_Kumagai_Oba_correction_eV": 0.55}, {"method": "HSE06, with r²SCAN's change to the finer mesh in its energy", "charge": 1, "stable_for_fermi_levels_eV": [0.15, 0.39], "net_spin_μB": 0, "structure": "One Si lies between the sites, with 6 Si at 2.32 to 2.84 Å and 1 As at 2.41 Å. One As lies between the sites, with 5 Si at 2.36 to 3.00 Å. A 4-fold site of Si is empty, 1.54 Å from the Si and 1.19 Å from the As. Those two atoms are 2.41 Å apart.", "energy_eV": {"HSE06": -4853.834}, "of_which_Kumagai_Oba_correction_eV": 0.178, "nearest_atoms": ["Si -0.89 -0.29 -0.88", "As 0.81 -0.14 0.81", "Si -1.46 1.89 -1.43", "Si 1.59 1.94 1.59", "Si -1.36 -1.04 1.61", "Si 1.60 -1.07 -1.37", "Si -2.64 -2.25 0.00", "Si -2.78 0.50 -2.79", "Si 0.04 -2.29 -2.68", "Si 2.89 0.46 2.88", "Si 0.11 -2.37 2.88", "Si 2.89 -2.37 0.10", "Si -4.04 -0.89 -1.34", "Si -1.32 -0.90 -4.04"], "next_state_found": {"method": "HSE06, with r²SCAN's change to the finer mesh in its energy", "higher_by_eV": {"HSE06": 0.09}, "net_spin_μB": 0, "structure": "One As lies between the sites, with 6 Si at 2.43 to 2.45 Å."}}, {"method": "HSE06, with r²SCAN's change to the finer mesh in its energy", "charge": 0, "stable_for_fermi_levels_eV": [0.39, 0.8], "net_spin_μB": 1, "structure": "One As lies between the sites, with 5 Si at 2.27 to 2.83 Å. Of the host's other atoms, these have drawn apart: Si–Si from 2.36 to 3.87 Å. Its largest moments, in μB, are 0.43 on As.", "energy_eV": {"HSE06": -4853.444}, "of_which_Kumagai_Oba_correction_eV": 0, "nearest_atoms": ["As 0.00 0.00 0.00", "Si -2.05 0.69 0.68", "Si 0.07 -1.61 -1.60", "Si -0.43 1.90 1.90", "Si 1.15 0.28 -2.55", "Si 1.16 -2.57 0.28", "Si 2.34 1.66 -1.03", "Si 2.34 -1.04 1.67", "Si 0.98 3.05 0.36", "Si 0.98 0.35 3.05"], "next_state_found": {"method": "HSE06, with r²SCAN's change to the finer mesh in its energy", "higher_by_eV": {"HSE06": 0.06}, "net_spin_μB": 1, "structure": "One As lies between the sites, with 4 Si at 2.26 to 2.90 Å. One Si lies between the sites, with 1 As at 2.26 Å and 2 Si at 2.27 to 2.29 Å. A 4-fold site of Si is empty, 1.36 Å from the As and 1.08 Å from the Si. Those two atoms are 2.26 Å apart. Its largest moments, in μB, are 0.46 on Si."}}, {"method": "HSE06, with r²SCAN's change to the finer mesh in its energy", "charge": -1, "stable_for_fermi_levels_eV": [0.8, 1.14], "net_spin_μB": 0, "structure": "One As lies between the sites, with 6 Si at 2.26 to 2.91 Å. Of the host's other atoms, these have drawn apart: Si–Si from 2.36 to 3.81 Å.", "energy_eV": {"HSE06": -4852.649}, "of_which_Kumagai_Oba_correction_eV": 0.026, "nearest_atoms": ["As 0.00 0.00 0.00", "Si -1.96 1.10 0.24", "Si 0.23 -1.10 -1.96", "Si 1.36 -2.23 -0.21", "Si -0.22 2.23 1.37", "Si 2.55 -0.70 1.20", "Si 1.19 0.70 2.56"], "next_state_found": {"method": "HSE06, with r²SCAN's change to the finer mesh in its energy", "higher_by_eV": {"HSE06": 0.1}, "net_spin_μB": 0, "structure": "One As lies between the sites, with 4 Si at 2.31 to 2.95 Å. One Si lies between the sites, with 4 Si at 2.29 to 2.93 Å and 1 As at 2.32 Å. A 4-fold site of Si is empty, 1.29 Å from the As and 1.32 Å from the Si. Those two atoms are 2.32 Å apart."}}], "search": {"charges_tried": [-3, -2, -1, 0, 1, 2, 3, 4, 5], "r2SCAN_relaxations_in_the_small_cell": 512, "r2SCAN_relaxations_in_the_main_cell": 51, "HSE06_relaxations": 25}, "host_crystal": {"lattice": "relaxed in r²SCAN", "primitive_cell_Å": ["0.0000 2.7221 -2.7221", "-2.7221 -2.7221 0.0000", "0.0000 2.7221 2.7221"], "atoms_Å": ["Si -2.0415 0.6805 -2.0416", "Si -0.6805 2.0416 2.0416"], "static_permittivity_in_r2SCAN_xx_yy_zz": [11.7, 11.7, 11.7], "supercells": {"small": {"atoms": 64, "nearest_image_Å": 10.9}, "main": {"atoms": 216, "nearest_image_Å": 16.3, "matrix": [[-3, -6, -3], [-3, 0, 3], [-3, 0, -3]], "k_point": [0.23, -0.23, -0.25]}, "large": {"atoms": 512, "nearest_image_Å": 21.8}}}, "notes_on_the_results": {"notes_with_values_in_HSE06_unless_they_name_another_method": ["As_Si–Si_i(0) is simply an interstitial As, since the Si has taken the site back, so its binding is the gain from that exchange.", "As_Si–Si_i(-1) is simply an interstitial As, since the Si has taken the site back, so its binding is the gain from that exchange."]}, "run_times": ["search of many r²SCAN relaxations, four at a time, in the small cell, 14 runs (64 to 65 atoms): 503 to 1,497 s each on 16 vCPUs (AMD EPYC).", "r²SCAN relaxation, in the main cell, 52 runs: 70 to 526 s each on 8 vCPUs (AMD EPYC, Intel Xeon).", "HSE06 band edges, in the primitive cell (2 atoms): 7 s on 32 vCPUs (AMD EPYC).", "r²SCAN band edges, in the primitive cell, 2 runs (2 atoms): 6 to 14 s each on 32 vCPUs (AMD EPYC).", "HSE06 relaxation, in the main cell, 26 runs: 7 to 22 s each on one H100.", "r²SCAN single point, in the main cell on 2×2×2 k-points, 32 runs: 84 to 389 s each on 16 vCPUs (AMD EPYC, Intel Xeon).", "r²SCAN single point, in the main cell, 15 runs: 61 to 192 s each on 8 vCPUs (AMD EPYC, Intel Xeon).", "r²SCAN relaxation, in the large cell: 113 s on 32 vCPUs (AMD EPYC).", "r²SCAN relaxation, in the large cell, 4 runs: 9 to 17 s each on one H100."]}